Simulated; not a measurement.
{"material": "amorphous SiO₂/largely crystalline HfO₂ with an oxide layer of 50% La and 50% Sc", "family": "dipole layers between amorphous silica and largely crystalline hafnia", "design": {"dopant": "La", "codopant": "Sc", "share": 50}, "added_cations_1e14_per_cm2": {"La": 3.63, "Sc": 3.63}, "method": "Learned potentials made this structure. NEP89 quenched the two films, and PET-MAD relaxed them, and then, with every mass set to 25 u, melted the middle of the stack at 5000 K, held it at 3200 K for 4.5 ps, cooled it to 1400 K in 9 ps and then to 100 K, and relaxed it. r²SCAN at 500 eV (PAW, Γ point, dipole correction) then relaxed it for up to 12 steps, towards 0.12 eV/Å. Atoms tagged 0 stayed where the potentials put them, and those tagged 2 moved as one body. The undoped stacks' and crystalline oxides' values were calculated beforehand in the DFT code, with the same PAW files. A threshold shift is the vacuum step of a blank, which is the same stack with a layer of HfO₂, less this stack's.", "check_against_measurements": "This method missed its check: for six elements, differences between mean shifts were 0.32 V off, where 0.25 was allowed and predicting no change gives 0.44. That supports a large change's direction, and not its size. The other quantities are unchecked. Measured with Sc alone, in other stacks: −0.05 V for a whole film of its oxide, with fixed charge taken out (Adachi et al., ECS Transactions 11(4), 157, 2007).", "limits": "There is no silicon channel, gate metal or fixed charge, and the layer was put at the interface by hand. The potentials have no explicit long-range electrostatics. PET-MAD's energies favour large dipoles more than r²SCAN's do, so it probably exaggerates differences between layers. The slab's free faces can set its gap. The melt's height is fixed by an assumed volume for each oxide, which the added thickness mostly repeats.", "note": "This is one small glass. Its step scatters from glass to glass by 0.6 to 1.2 V, depending on the layer, so only the mean of many is a prediction. A state's shares are as the DFT code divides it among the atoms, and another division would give other shares.", "zero_of_the_shifts": "The blank only adds HfO₂ to HfO₂, which should shift nothing, yet its vacuum step lies 0.26 ± 0.05 V from that of the stack with no layer, for an unknown cause. So the zero of these shifts is unsure by about that much, and those from the blank were mostly more negative than the measured ones.", "threshold_shift_of_all_cells_V": {"mean": -0.437, "standard_error": 0.065, "cells": 128, "mean_from_the_stack_with_no_layer": -0.172}, "r2SCAN": {"vacuum_step_hafnia_less_silica_eV": -0.567, "slab_gap_eV": 4.079, "highest_filled_state_shares": {"O": 0.95, "Si": 0.0, "Hf": 0.05, "La": 0.0, "Sc": 0.0}, "lowest_empty_state_shares": {"O": 0.36, "Si": 0.03, "Hf": 0.04, "La": 0.46, "Sc": 0.12}, "threshold_shift_V": -0.784, "largest_force_left_eV_per_angstrom": 0.241, "dopants": {"La": {"effective_coordination_number": 4.74, "oxygen_bond_angstrom": 2.397, "share_of_its_oxygens_on_Si": 0.44, "share_of_its_oxygens_on_Hf": 0.56}, "Sc": {"effective_coordination_number": 5.21, "oxygen_bond_angstrom": 2.091, "share_of_its_oxygens_on_Si": 0.33, "share_of_its_oxygens_on_Hf": 0.67}}, "Si_O_Si_bridges": 43, "oxygens_on_one_Si": 10, "O_O_bonds": 0}, "structure_from_the_learned_potentials": {"cell_angstrom": [10.5, 10.5, 29.0], "elements": "O O O O Si O O Si O Si O Si O O O O O Si Si O O Si Si Si O Si O O O Si O O O Si Si O O O Si O Si O O Si O Si O O Si O O O O O Si O O O O O O Si O Si Si O O O Si O O Si O O Hf O O O O O Hf O Hf Hf O O O Hf Hf O Hf Hf O O Hf Hf O O O O O O O O O Hf O O Hf Hf O O O O O O O Hf O O O Hf Hf Hf O Hf Hf O O O Hf O O O Hf O O O Hf O Hf O Hf O La O Sc O O La O O O La Sc Sc O Sc O O La O O O", "tags": "11101010110011101010101001111111010100000111000000000001100111001111000111221212221211212222211111112212122121221211212111211122221221122111212211111111111111111111", "positions_angstrom": [[2.585, 5.517, 14.296], [7.792, 8.244, 9.9], [9.306, 10.267, 10.809], [5.884, 2.443, 5.666], [2.56, 8.527, 13.148], [0.564, 1.267, 5.581], [6.777, 1.911, 12.43], [8.22, 1.629, 8.466], [8.921, 5.966, 9.361], [4.516, 5.136, 10.545], [4.979, 0.571, 7.431], [3.121, 4.092, 7.848], [1.147, 7.745, 13.39], [0.255, 7.778, 10.106], [0.725, 3.646, 13.625], [8.508, 2.124, 5.426], [1.165, 5.972, 8.911], [9.2, 8.319, 6.043], [1.49, 7.604, 9.033], [8.0, 7.351, 5.437], [5.743, 0.967, 10.009], [5.835, 0.018, 8.684], [8.22, 9.101, 11.25], [1.862, 1.843, 8.943], [3.276, 1.653, 5.797], [4.366, 7.766, 9.236], [8.485, 2.091, 9.985], [3.54, 4.726, 9.306], [9.841, 1.96, 12.205], [3.82, 5.818, 13.302], [0.035, 5.26, 11.306], [5.001, 6.684, 10.24], [7.012, 6.582, 7.714], [10.406, 6.134, 9.995], [3.934, 6.487, 6.336], [2.86, 8.087, 9.746], [9.583, 1.3, 7.663], [5.411, 6.386, 5.641], [4.66, 1.943, 6.616], [0.157, 7.94, 5.394], [6.974, 6.236, 6.113], [3.802, 7.439, 12.91], [2.906, 1.385, 10.181], [9.72, 1.321, 10.726], [1.915, 0.639, 7.851], [9.534, 1.0, 6.059], [1.792, 3.168, 7.98], [2.84, 7.321, 5.476], [8.152, 7.243, 8.674], [7.395, 0.229, 8.278], [2.162, 9.77, 5.59], [4.149, 7.168, 7.777], [7.429, 4.682, 5.794], [3.195, 5.057, 6.561], [1.643, 8.293, 5.973], [4.476, 0.662, 12.221], [5.838, 4.352, 10.983], [9.048, 9.944, 5.792], [7.467, 2.858, 7.708], [8.794, 8.235, 12.457], [1.994, 1.52, 12.744], [6.0, 0.773, 11.609], [4.41, 3.12, 7.705], [1.981, 0.748, 6.206], [2.94, 0.689, 11.69], [0.516, 1.718, 9.863], [5.306, 9.061, 9.082], [2.423, 9.644, 11.945], [7.337, 3.072, 6.1], [9.196, 7.953, 7.646], [1.437, 8.235, 7.57], [0.558, 2.122, 13.294], [2.302, 9.251, 17.696], [0.551, 1.035, 19.631], [2.191, 0.747, 23.178], [0.439, 7.145, 23.603], [2.102, 1.476, 17.665], [2.194, 9.994, 21.594], [7.448, 3.582, 19.975], [5.692, 10.001, 21.591], [9.19, 0.748, 23.176], [5.692, 7.474, 21.791], [9.333, 10.4, 19.462], [5.691, 0.751, 23.175], [9.59, 6.726, 18.661], [7.414, 4.101, 15.061], [5.691, 2.224, 21.785], [7.486, 2.36, 18.128], [7.442, 8.588, 22.074], [7.442, 4.705, 23.548], [5.691, 6.0, 23.179], [0.443, 3.333, 22.076], [3.942, 4.704, 23.551], [0.086, 3.711, 19.85], [7.652, 7.617, 18.195], [9.01, 5.092, 15.924], [7.79, 8.736, 15.004], [6.853, 1.273, 16.65], [9.409, 5.781, 13.964], [7.355, 0.828, 19.45], [0.441, 4.703, 23.548], [9.192, 7.469, 21.782], [4.616, 6.833, 16.245], [7.444, 7.148, 23.601], [7.457, 8.814, 19.95], [7.442, 3.337, 22.074], [2.191, 7.466, 21.788], [0.492, 8.986, 19.636], [3.94, 8.586, 22.078], [9.024, 5.022, 19.565], [7.442, 9.955, 23.549], [0.44, 9.953, 23.545], [4.392, 6.189, 19.023], [2.191, 2.216, 21.787], [4.213, 0.848, 18.965], [3.899, 8.898, 19.852], [3.939, 7.146, 23.606], [5.662, 4.836, 19.58], [9.192, 2.219, 21.787], [0.336, 4.069, 16.373], [4.188, 3.441, 19.923], [0.469, 2.821, 18.137], [3.941, 3.337, 22.076], [3.815, 7.64, 17.927], [0.224, 9.277, 15.847], [2.236, 10.393, 19.381], [2.191, 5.997, 23.18], [5.691, 4.752, 21.593], [3.941, 1.896, 23.602], [3.943, 9.954, 23.551], [3.772, 2.785, 18.067], [7.44, 1.898, 23.6], [9.189, 9.997, 21.591], [5.839, 3.685, 17.856], [5.707, 10.022, 19.476], [9.192, 4.746, 21.59], [0.441, 1.894, 23.606], [7.306, 6.198, 16.696], [0.393, 8.014, 17.54], [3.909, 3.789, 16.232], [9.191, 5.999, 23.174], [7.25, 6.145, 19.526], [0.442, 8.582, 22.073], [2.194, 4.745, 21.595], [5.642, 8.12, 14.68], [5.327, 5.593, 13.912], [0.746, 5.501, 13.114], [2.01, 6.74, 17.368], [9.368, 1.399, 17.804], [1.962, 0.205, 15.64], [2.188, 3.953, 18.161], [0.13, 1.246, 14.593], [8.978, 9.19, 17.831], [8.631, 0.257, 15.719], [5.712, 4.883, 15.96], [2.193, 4.954, 16.341], [3.263, 9.26, 14.453], [9.624, 7.866, 14.271], [3.514, 5.103, 11.876], [9.947, 6.888, 16.129], [7.375, 4.031, 12.561], [6.82, 9.842, 11.786], [8.817, 3.968, 17.807], [5.787, 8.703, 17.881]]}, "structure_after_r2SCAN": {"cell_angstrom": [10.5, 10.5, 29.0], "elements": "O O O O Si O O Si O Si O Si O O O O O Si Si O O Si Si Si O Si O O O Si O O O Si Si O O O Si O Si O O Si O Si O O Si O O O O O Si O O O O O O Si O Si Si O O O Si O O Si O O Hf O O O O O Hf O Hf Hf O O O Hf Hf O Hf Hf O O Hf Hf O O O O O O O O O Hf O O Hf Hf O O O O O O O Hf O O O Hf Hf Hf O Hf Hf O O O Hf O O O Hf O O O Hf O Hf O Hf O La O Sc O O La O O O La Sc Sc O Sc O O La O O O", "tags": "11101010110011101010101001111111010100000111000000000001100111001111000111221212221211212222211111112212122121221211212111211122221221122111212211111111111111111111", "positions_angstrom": [[2.855, 5.914, 13.992], [7.81, 8.264, 9.905], [9.259, 10.313, 10.944], [5.884, 2.443, 5.666], [2.898, 8.754, 12.839], [0.564, 1.267, 5.581], [7.051, 1.953, 12.319], [8.22, 1.629, 8.466], [8.869, 5.932, 9.319], [4.652, 5.112, 10.389], [4.979, 0.571, 7.431], [3.121, 4.092, 7.848], [1.444, 8.05, 13.009], [0.264, 7.69, 10.074], [1.18, 3.93, 13.177], [8.508, 2.124, 5.426], [1.114, 5.917, 8.791], [9.2, 8.319, 6.043], [1.504, 7.529, 8.999], [8.0, 7.351, 5.437], [5.781, 1.02, 9.971], [5.835, 0.018, 8.684], [8.134, 9.143, 11.267], [1.862, 1.843, 8.943], [3.276, 1.653, 5.797], [4.398, 7.736, 9.237], [8.554, 2.123, 9.965], [3.55, 4.789, 9.243], [9.947, 2.119, 12.181], [4.102, 6.086, 12.999], [-0.048, 5.18, 11.19], [5.195, 6.647, 10.103], [7.012, 6.582, 7.714], [10.376, 6.062, 9.893], [3.934, 6.487, 6.336], [2.872, 7.9, 9.776], [9.583, 1.3, 7.663], [5.411, 6.386, 5.641], [4.66, 1.943, 6.616], [0.157, 7.94, 5.394], [6.974, 6.236, 6.113], [4.112, 7.668, 12.519], [3.03, 1.643, 10.083], [9.748, 1.342, 10.766], [1.915, 0.639, 7.851], [9.534, 1.0, 6.059], [1.792, 3.168, 7.98], [2.84, 7.321, 5.476], [8.152, 7.243, 8.674], [7.395, 0.229, 8.278], [2.162, 9.77, 5.59], [4.149, 7.168, 7.777], [7.429, 4.682, 5.794], [3.195, 5.057, 6.561], [1.643, 8.293, 5.973], [4.593, 1.096, 12.208], [5.929, 4.243, 10.735], [9.048, 9.944, 5.792], [7.467, 2.858, 7.708], [8.567, 8.292, 12.544], [2.061, 1.536, 12.624], [6.082, 0.931, 11.57], [4.41, 3.12, 7.705], [1.981, 0.748, 6.206], [3.124, 0.92, 11.554], [0.566, 1.581, 9.891], [5.264, 9.087, 9.106], [2.819, 9.834, 11.59], [7.337, 3.072, 6.1], [9.196, 7.953, 7.646], [1.437, 8.235, 7.57], [0.774, 2.435, 13.129], [2.654, 9.747, 17.249], [0.871, 1.608, 19.135], [2.523, 1.366, 22.644], [0.77, 7.765, 23.068], [2.435, 1.95, 17.21], [2.526, 10.613, 21.06], [7.744, 4.225, 19.486], [6.024, 10.62, 21.056], [9.522, 1.368, 22.642], [6.023, 8.094, 21.257], [9.623, 11.007, 18.98], [6.023, 1.37, 22.64], [9.962, 7.397, 18.388], [7.856, 4.355, 14.542], [6.023, 2.844, 21.25], [7.769, 2.945, 17.755], [7.774, 9.207, 21.54], [7.774, 5.325, 23.013], [6.023, 6.62, 22.645], [0.774, 3.953, 21.542], [4.274, 5.324, 23.017], [0.385, 4.314, 19.311], [8.093, 8.187, 17.303], [9.281, 5.492, 15.473], [8.075, 9.179, 15.12], [7.053, 1.801, 16.334], [9.997, 6.254, 13.75], [7.671, 1.409, 19.057], [0.773, 5.323, 23.013], [9.524, 8.088, 21.247], [4.789, 7.005, 15.866], [7.776, 7.767, 23.067], [7.806, 9.357, 19.323], [7.774, 3.957, 21.539], [2.523, 8.086, 21.254], [0.861, 9.572, 19.168], [4.272, 9.205, 21.544], [9.326, 5.655, 19.051], [7.773, 10.575, 23.015], [0.772, 10.572, 23.011], [4.539, 6.786, 18.732], [2.523, 2.836, 21.252], [4.587, 1.359, 18.444], [4.267, 9.472, 19.346], [4.271, 7.766, 23.072], [5.941, 5.489, 19.052], [9.524, 2.839, 21.252], [0.682, 4.643, 15.964], [4.556, 4.0, 19.415], [0.823, 3.347, 17.666], [4.272, 3.956, 21.542], [4.124, 8.105, 17.44], [0.612, 9.594, 15.34], [2.589, 10.961, 18.894], [2.523, 6.616, 22.645], [6.022, 5.372, 21.058], [4.272, 2.516, 23.068], [4.274, 10.574, 23.017], [4.151, 3.24, 17.604], [7.772, 2.517, 23.066], [9.521, 10.616, 21.057], [6.14, 4.258, 17.376], [6.08, 10.479, 18.911], [9.524, 5.366, 21.056], [0.773, 2.514, 23.071], [7.454, 6.648, 15.855], [0.742, 8.556, 17.228], [4.213, 4.111, 15.733], [9.523, 6.619, 22.639], [7.52, 6.693, 18.584], [0.774, 9.202, 21.539], [2.525, 5.365, 21.061], [6.176, 8.279, 14.312], [5.632, 5.817, 13.477], [1.118, 5.812, 12.748], [2.251, 7.247, 16.948], [9.611, 2.03, 17.372], [2.353, 0.588, 15.238], [2.564, 4.413, 17.735], [0.415, 1.815, 14.563], [9.398, 9.859, 17.334], [8.833, 0.854, 15.362], [5.988, 5.165, 15.473], [2.59, 5.456, 15.99], [3.578, 9.493, 14.127], [10.005, 8.272, 14.112], [3.663, 5.215, 11.705], [9.85, 7.457, 16.012], [7.678, 4.117, 12.15], [6.723, 9.899, 11.769], [9.065, 4.571, 17.328], [6.082, 9.126, 17.266]]}, "run_times": ["melt and quench of 2 cells with the learned potential PET-MAD, 64 runs (164 atoms): 2,180 to 5,998 s each on 4 vCPUs (AMD EPYC, Intel Xeon).", "r²SCAN relaxation, 128 runs (164 atoms): 141 to 934 s each on 16 vCPUs (AMD EPYC, Intel Xeon).", "HSE06 single point, 4 runs (164 atoms): 595 to 769 s each on 16 vCPUs (AMD EPYC, Intel Xeon)."]}